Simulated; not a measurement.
{"formula": "KCu2NbSe4", "space_group": "Ama2", "property": "dielectric response", "method": {"name": "r²SCAN perturbation theory for the field, and r²SCAN+rVV10 finite displacements for the vibrations, at 0 K", "program": "dft", "known_error": "In our tests against measurements, in r²SCAN, electronic permittivities over 5, in transition metals' compounds, were typically 16% too high (12 crystals), and static ones under 20 in those compounds were 13% off (10, mostly measured at room temperature)."}, "notes": ["Our six compounds of Cu had electronic permittivities 15 to 38% too high.", "The indices and the reflectance, at normal incidence, hold well below the gap and above the vibrations, and the polarisability is by Clausius and Mossotti's relation. A single permittivity is a mean over directions, and the single index and the reflectance follow from the mean electronic permittivity. The principal indices are listed lowest first, and the birefringence is their spread.", "Tensors have x along a and y in the plane of a and b, and a Born tensor is that of the atom at its site's listed position, with a row for each direction of the field. An element's sites are numbered in the structure's order.", "The listed frequencies are harmonic, at Γ and transverse, with each degenerate set given once. Stability away from Γ wasn't calculated.", "The static permittivity is for a cell that keeps its shape, so it leaves out any part from a piezoelectric strain.", "The remaining notes are on the crystal's structure and ground state.", "r²SCAN+rVV10 puts Cu's and Ag's filled d levels too high, so such a compound's gap is typically 0.6 to 1.1 eV too narrow, and can close."], "structure": {"cell": {"a": 7.62, "b": 18.814, "c": 5.639}, "sites": [["K", "4b", 0.25, 0.1822, 0], ["Cu", "4a", 0, 0, 0.2634], ["Cu", "4b", 0.25, 0.3929, 0.2453], ["Nb", "4b", 0.25, 0.3895, 0.7454], ["Se", "4b", 0.25, 0.2868, 0.4904], ["Se", "4b", 0.25, 0.4972, 0.4972], ["Se", "8c", 0.0089, 0.1076, 0.4964]], "relaxed_in": "r²SCAN+rVV10", "starting_structure": "a measured one from the Crystallography Open Database"}, "values": {"static_permittivity": 10.3, "electronic_permittivity": 5.93, "ionic_permittivity": 4.33, "refractive_index": 2.44, "principal_refractive_indices": [2.344, 2.397, 2.562], "birefringence": 0.218, "reflectance_below_the_gap": 0.175, "electronic_polarisability_Å3_per_formula_unit": 30.0, "static_permittivity_tensor": [[13.7, 0, 0], [0, 8.34, 0], [0, 0, 8.77]], "electronic_permittivity_tensor": [[5.75, 0, 0], [0, 5.49, 0], [0, 0, 6.56]], "born_charges_e": [{"site": "K", "mean": 1.49, "tensor": [[1.46, 0, 0], [0, 1.65, 0.01], [0, 0.01, 1.36]]}, {"site": "Cu1", "mean": 0.25, "tensor": [[0.16, 0.16, 0], [0.1, 0.11, 0], [0, 0, 0.47]]}, {"site": "Cu2", "mean": 0.21, "tensor": [[0.36, 0, 0], [0, 0.36, -0.07], [0, -0.03, -0.07]]}, {"site": "Nb", "mean": 1.85, "tensor": [[1.48, 0, 0], [0, 1.34, 0.55], [0, 0.75, 2.74]]}, {"site": "Se1", "mean": -1.28, "tensor": [[-0.3, 0, 0], [0, -1.96, -0.69], [0, -1.32, -1.59]]}, {"site": "Se2", "mean": -0.64, "tensor": [[-0.17, 0, 0], [0, -1.11, 0.56], [0, 0.7, -0.65]]}, {"site": "Se3", "mean": -0.94, "tensor": [[-1.49, -0.06, -0.57], [0.1, -0.2, -0.09], [-0.98, -0.26, -1.13]]}], "infrared_active_frequencies_cm-1": [35, 48, 50, 64, 72, 74, 75, 80, 84, 87, 87, 93, 123, 129, 132, 143, 149, 152, 157, 162, 165, 169, 174, 182, 186, 191, 195, 196, 196, 247, 251, 313, 313, 319, 329, 333], "permittivity_that_each_adds": [0.93, 1.6, 0.03, 0.01, 0.01, 0.27, 0.03, 0.37, 0.01, 0.04, 0.38, 0.2, 0.05, 0.01, 0.03, 0.01, 0.02, 0.01, 0.0, 0.0, 0.0, 0.0, 0.0, 0.02, 0.0, 0.0, 0.01, 0.0, 0.01, 0.0, 0.0, 0.03, 0.04, 0.06, 0.11, 0.03], "other_optical_frequencies_cm-1": [41, 49, 66, 78, 105, 155, 182, 191, 317], "highest_polar_longitudinal_frequency_cm-1": 339}, "ground_state": {"method": "r²SCAN+rVV10", "program": "dft", "energy_above_hull_meV_per_atom": 0, "magnetic_order": "none"}, "notes_on_the_results": {"notes": ["Of the 4.33 that the ions add to the mean permittivity, 1.60 comes from the vibration at 48 cm⁻¹ (kinetic energy 75% K and 15% Se), 0.93 from that at 35 cm⁻¹ (66% Se, 17% K and 17% Cu) and 0.38 from that at 87 cm⁻¹ (72% K, 17% Cu and 11% Se). The polar vibrations' mean frequency, weighted by what each adds and taken over inverse squares, is 51 cm⁻¹.", "The lowest optical vibration's kinetic energy is 66% Se, 17% K and 17% Cu, and the highest one's 59% Nb and 37% Se."]}, "run_times": {"this_property": ["r²SCAN+rVV10 finite-difference Γ-point phonons with their ground state (16 atoms, 48 k-points): 12 s on one H100 GPU.", "r²SCAN DFPT permittivity and Born charges with their ground state (16 atoms, 48 k-points, further k-points of its own for the field's response): 5 s on one H100 GPU.", "Together these used 17 s of an H100."]}}